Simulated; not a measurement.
{"formula": "Pd6Cu5Ge", "space_group": "Cmmm", "property": "Bader charges", "method": {"name": "r²SCAN, with Bader's analysis of the density", "program": "our DFT code", "known_error": "In our tests on over 100 crystals, our DFT code's and VASP's mean charges of an element differed by 0.01 e in the median, and by about 0.3 e at most, in perchlorates, where our DFT code's match a calculation with all the electrons."}, "notes": ["A Bader charge is not an oxidation state: in a salt it's usually smaller, and in an alloy it also counts how the atoms share the space.", "Our own script averages the atoms' charges, and gives any maximum of the density on a bond between two like atoms of a non-metal or metalloid to those atoms.", "Electrons between the atoms, as in an electride, count as an atom's unless the density has a maximum there."], "structure": {"cell": {"a": 4.243, "b": 12.709, "c": 5.953}, "sites": [["Pd", "4k", 0, 0, 0.2561], ["Pd", "8n", 0, 0.3373, 0.2511], ["Cu", "2b", 0.5, 0, 0], ["Cu", "4i", 0, 0.1688, 0], ["Cu", "4j", 0, 0.1736, 0.5], ["Ge", "2c", 0.5, 0, 0.5]], "relaxed_in": "r²SCAN", "starting_structure": "a calculated one from the Open Quantum Materials Database"}, "values": {"mean_charges_e": {"Pd": -0.29, "Cu": 0.24, "Ge": 0.53}, "mean_basin_volumes_Å3": {"Pd": 15.6, "Cu": 11.0, "Ge": 12.2}}, "ground_state": {"method": "r²SCAN", "program": "our DFT code", "energy_above_hull_meV_per_atom": 0, "magnetic_order": "none"}, "run_times": {"this_property": ["Our DFT code, r²SCAN single point with Bader charges (12 atoms, 540 k-points): 72 s on 4 vCPUs (AMD EPYC)."]}}